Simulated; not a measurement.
{"formula": "Na2Hf(OH)6", "space_group": "R-3", "property": "band gap under pressure", "method": {"name": "r²SCAN+rVV10, from cells of slightly less and more volume with the shape and atoms relaxed, at 0 K", "program": "dft", "known_error": "In our tests of r²SCAN on nine mostly stiff crystals without moments, the gap's dE/d ln V was on average 1.0 eV from the measured one and its dE/dP 7 meV per GPa, though a soft crystal's error per GPa can be many times that."}, "notes": ["Its molecules, chains or layers are only weakly bound to one another, so the modulus, and any slope per GPa, is rough.", "The slopes leave out spin–orbit coupling, which can change them.", "The remaining notes are on the crystal's structure and ground state.", "The gap in r²SCAN+rVV10 is typically 20 to 30% too narrow, by our tests."], "structure": {"cell": {"a": 5.913, "c": 14.005}, "sites": [["Na", "6c", 0, 0, 0.332], ["Hf", "3a", 0, 0, 0], ["O", "18f", 0.0037, 0.2966, 0.0819], ["H", "18f", -0.0266, 0.7034, 0.8499]], "relaxed_in": "r²SCAN+rVV10", "starting_structure": "a measured one from the Crystallography Open Database"}, "values": {"gap_slope_with_pressure_meV_per_GPa": 119, "gap_slope_with_log_volume_eV": -4.39, "least_direct_gap_slope_with_log_volume_eV": -3.82, "hydrostatic_bulk_modulus_GPa": 36.8}, "ground_state": {"method": "r²SCAN+rVV10", "program": "dft", "energy_above_hull_meV_per_atom": 11, "band_gap_eV": 5.31, "band_gap_with_spin_orbit_eV": 5.31, "magnetic_order": "none"}, "notes_on_the_results": {"notes": ["With 2% less and more volume (steps of 0.02 in ln V), and the shape and atoms relaxed, the pressure changes by +0.78 and −0.69 GPa, which is a bulk modulus of 36.8 GPa. Each 1% of volume changes a by 0.29% and c by 0.42%.", "The r²SCAN+rVV10 gap changes by +89 meV when squeezed and by −87 meV when stretched, so dE/d ln V is −4.39 eV and dE/dP is 119.3 meV per GPa.", "The least direct gap changes by +78 meV when squeezed and by −75 meV when stretched, so its dE/d ln V is −3.82 eV and its dE/dP is 103.7 meV per GPa."]}, "run_times": {"this_property": ["r²SCAN+rVV10 relaxation in a fixed cell, 5 runs (15 atoms, 7×7×7 k-mesh): from 9 s (1 step) to 13 s (5 steps) on 16 vCPUs (AMD EPYC), summing to 52 s.", "r²SCAN+rVV10 single point with band energies, 3 runs (15 atoms, 4×4×4 k-mesh, bands at 45 k-points): 12 to 18 s each on 4 vCPUs, summing to 43 s.", "Together these used 17 vCPU-minutes."]}}